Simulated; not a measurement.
{"material": "amorphous Ta₂O₅ on Ge", "family": "amorphous insulators on silicon, germanium and other cubic channels", "design": {"channel": "Ge", "host": "Ta", "guest": "Ta", "share": 0.5, "nitrogen": 0}, "what": "one periodic stack of amorphous Ta₂O₅ and Ge(001), with two interfaces", "formula": "Ta34Ge88O101", "method": "A stack is periodic, with two abrupt interfaces on Ge(001), and has no native oxide, interlayer, hydrogen or fixed charge. The insulator has just enough extra anions to take the electrons of the faces' cut bonds. The insulator was melted and quenched between the faces by the learned potential PET-MAD, with every mass set to 25 u, under restraints that keep the channel whole, its back bonds free of anions, the anions apart and the film unpolarised. Then r²SCAN relaxed it for up to about eight steps at one k-point, with the channel's inner planes held, and lined up the two sides by the potentials at their atoms. The insulator's edges are medians over 6 cells of the glass alone, which PET-MAD quenched and r²SCAN relaxed. They are from PBE0 with 1/ε∞ of exact exchange, in one snapshot of PET-MAD's zero-point and 300 K vibrations. The channel's edges are HSE06's at r²SCAN's lattice, with the valence edge raised as spin–orbit coupling raises r²SCAN's. The code is our DFT code, but for the channel's lattice and spin–orbit shift and the glass's ε∞, which are VASP's.", "check_against_measurements": {"summary": "This method failed its check, against internal photoemission from one group on 12 channels and photoemission from seven groups on silicon. Between channels, a change in the insulator's conduction edge over the channel's valence edge was 0.68 eV off (root mean square), where 0.5 was allowed and predicting no change gives 0.70. A change of insulator was 0.69 eV off for electrons, against 0.64, and 0.87 for holes, against 0.92. Without silica, both were about twice as far off as predicting no change. Against internal photoemission, the conduction edges of insulators other than silica lay 0.5 eV too low on silicon, on average, and 0.5 eV too high on germanium. Barriers for holes were 0.7 eV too high on average, and Al₂O₃'s and HfO₂'s on silicon 0.9 to 2.3 eV too high. Nine of the alloy channels weren't compared, SiGe among them. The channel's gap, which the barrier for electrons subtracts, is unchecked, as are the density, the permittivity and the bonds.", "properties": {}}, "caveats": ["The potential feels no long-range field, and it sets where the ions near the interface end up, and so the interface's dipole. Melting eight pairs again in r²SCAN moved their mean barriers by up to 0.7 eV, and the standard errors leave that out.", "A stack has a gap if r²SCAN gives it over 0.3 eV at its one k-point. The others are averaged in, and the mean is unsound if they are the majority.", "By our own rule, a cell is partly crystallised if its cations' strongest Bragg peak is over half a perfect crystal's. Glassy ones have 0.15 to 0.4 of it, and some lie between.", "The hybrid's gaps of these glasses can miss those of real films by about 2 eV either way. Silica's is 9.9 eV against a measured 8.9 (Afanas'ev and Stesmans, 2000)."], "this_stack": {"electron_barrier_ev": 1.366, "hole_barrier_ev": 3.695, "r2scan_gap_at_one_k_point_ev": 0.664}, "mean_of_all_stacks": {"electron_barrier_ev": 1.592, "hole_barrier_ev": 3.469, "percent_with_a_gap": 100.0}, "partly_crystallised": false, "strongest_bragg_peak_of_the_cations": 0.246, "mean_atom_of_the_channel_faces": {"bonds_to_insulator_anions": 2.188, "bonds_to_insulator_cations": 0.0, "bonds_along_the_face": 0.0, "share_with_under_four_bonds": 0.0}, "largest_force_left_ev_angstrom": 0.068, "quench_ps": 13.8, "structure_from_learned_potential": {"lattice_angstrom": [[11.361, 0.0, 0.0], [0.0, 11.361, 0.0], [0.0, 0.0, 32.899]], "sites_fractional": [["Ge", 0.9701, 0.0122, 0.437], ["Ge", 0.2686, 0.2838, 0.4217], ["Ge", 0.9919, 0.5041, 0.4254], ["Ge", 0.207, 0.6797, 0.4545], ["Ge", 0.4879, 0.9959, 0.4292], ["Ge", 0.7879, 0.2948, 0.4321], ["Ge", 0.4771, 0.4911, 0.429], ["Ge", 0.7655, 0.797, 0.4275], ["Ge", 0.1234, 0.3885, 0.3825], ["Ge", 0.3776, 0.1324, 0.3861], ["Ge", 0.1293, 0.8739, 0.4002], ["Ge", 0.3571, 0.639, 0.3928], ["Ge", 0.6302, 0.3872, 0.3904], ["Ge", 0.8724, 0.1392, 0.3875], ["Ge", 0.6183, 0.8847, 0.3836], ["Ge", 0.869, 0.6393, 0.388], ["Ge", 0.0026, 0.2522, 0.3441], ["Ge", 0.2455, 0.9969, 0.3486], ["Ge", 0.0061, 0.7611, 0.3481], ["Ge", 0.2548, 0.5098, 0.344], ["Ge", 0.5088, 0.2557, 0.3461], ["Ge", 0.7514, 0.008, 0.3443], ["Ge", 0.4945, 0.7485, 0.3462], ["Ge", 0.7511, 0.5072, 0.3456], ["Ge", 0.125, 0.125, 0.3022], ["Ge", 0.375, 0.375, 0.3022], ["Ge", 0.125, 0.625, 0.3022], ["Ge", 0.375, 0.875, 0.3022], ["Ge", 0.625, 0.125, 0.3022], ["Ge", 0.875, 0.375, 0.3022], ["Ge", 0.625, 0.625, 0.3022], ["Ge", 0.875, 0.875, 0.3022], ["Ge", 0.0, 0.0, 0.259], ["Ge", 0.25, 0.25, 0.259], ["Ge", 0.0, 0.5, 0.259], ["Ge", 0.25, 0.75, 0.259], ["Ge", 0.5, 0.0, 0.259], ["Ge", 0.75, 0.25, 0.259], ["Ge", 0.5, 0.5, 0.259], ["Ge", 0.75, 0.75, 0.259], ["Ge", 0.125, 0.375, 0.2158], ["Ge", 0.375, 0.125, 0.2158], ["Ge", 0.125, 0.875, 0.2158], ["Ge", 0.375, 0.625, 0.2158], ["Ge", 0.625, 0.375, 0.2158], ["Ge", 0.875, 0.125, 0.2158], ["Ge", 0.625, 0.875, 0.2158], ["Ge", 0.875, 0.625, 0.2158], ["Ge", 0.0, 0.25, 0.1727], ["Ge", 0.25, 0.0, 0.1727], ["Ge", 0.0, 0.75, 0.1727], ["Ge", 0.25, 0.5, 0.1727], ["Ge", 0.5, 0.25, 0.1727], ["Ge", 0.75, 0.0, 0.1727], ["Ge", 0.5, 0.75, 0.1727], ["Ge", 0.75, 0.5, 0.1727], ["Ge", 0.125, 0.125, 0.1295], ["Ge", 0.375, 0.375, 0.1295], ["Ge", 0.125, 0.625, 0.1295], ["Ge", 0.375, 0.875, 0.1295], ["Ge", 0.625, 0.125, 0.1295], ["Ge", 0.875, 0.375, 0.1295], ["Ge", 0.625, 0.625, 0.1295], ["Ge", 0.875, 0.875, 0.1295], ["Ge", 0.0011, 0.0013, 0.0867], ["Ge", 0.2578, 0.2409, 0.0883], ["Ge", 0.9991, 0.5044, 0.0884], ["Ge", 0.2477, 0.7514, 0.0839], ["Ge", 0.505, 0.9955, 0.0852], ["Ge", 0.746, 0.247, 0.0857], ["Ge", 0.4993, 0.5049, 0.0834], ["Ge", 0.751, 0.745, 0.0823], ["Ge", 0.122, 0.3693, 0.0532], ["Ge", 0.4048, 0.1447, 0.0448], ["Ge", 0.1371, 0.8962, 0.0417], ["Ge", 0.3638, 0.6235, 0.0372], ["Ge", 0.6411, 0.3872, 0.0416], ["Ge", 0.8662, 0.1144, 0.0446], ["Ge", 0.6199, 0.8661, 0.0377], ["Ge", 0.892, 0.6253, 0.0399], ["Ge", 0.9875, 0.2579, 0.0115], ["Ge", 0.2883, 0.0121, 0.0002], ["Ge", 0.0027, 0.7793, 0.0012], ["Ge", 0.2419, 0.4605, 0.0011], ["Ge", 0.4924, 0.3191, 0.9924], ["Ge", 0.7754, 0.9693, 0.9977], ["Ge", 0.4631, 0.7716, 0.9928], ["Ge", 0.8009, 0.4745, 0.9954], ["O", 0.0105, 0.7734, 0.8547], ["O", 0.8625, 0.902, 0.4497], ["O", 0.5498, 0.0696, 0.6656], ["O", 0.4793, 0.6916, 0.9449], ["Ta", 0.7013, 0.9836, 0.8946], ["Ta", 0.1034, 0.7197, 0.8997], ["Ta", 0.5811, 0.7339, 0.86], ["O", 0.0559, 0.8169, 0.6851], ["O", 0.4171, 0.5899, 0.691], ["O", 0.3638, 0.9252, 0.4524], ["Ta", 0.128, 0.4562, 0.7374], ["O", 0.3122, 0.365, 0.5332], ["Ta", 0.7436, 0.4182, 0.5976], ["Ta", 0.7833, 0.0155, 0.5928], ["Ta", 0.2198, 0.0239, 0.6005], ["O", 0.481, 0.4136, 0.7681], ["O", 0.2838, 0.4176, 0.7218], ["Ta", 0.2143, 0.7534, 0.7746], ["O", 0.6406, 0.3439, 0.8341], ["O", 0.2231, 0.5721, 0.7843], ["Ta", 0.9041, 0.2822, 0.6855], ["O", 0.9992, 0.0367, 0.7308], ["O", 0.2007, 0.8009, 0.4894], ["Ta", 0.4538, 0.4386, 0.7123], ["Ta", 0.6113, 0.2198, 0.6573], ["O", 0.6744, 0.7727, 0.4713], ["O", 0.283, 0.0988, 0.9519], ["O", 0.8266, 0.9021, 0.8691], ["O", 0.1537, 0.4503, 0.8504], ["O", 0.7383, 0.1352, 0.7865], ["O", 0.8798, 0.1204, 0.5584], ["O", 0.8838, 0.9393, 0.7925], ["O", 0.749, 0.0207, 0.9485], ["Ta", 0.3034, 0.922, 0.5074], ["O", 0.0785, 0.7468, 0.9552], ["O", 0.0684, 0.6052, 0.4574], ["O", 0.7378, 0.9518, 0.5388], ["O", 0.1954, 0.8673, 0.8948], ["O", 0.2297, 0.6115, 0.8961], ["O", 0.3183, 0.2616, 0.9023], ["O", 0.3897, 0.6444, 0.5571], ["Ta", 0.2777, 0.5542, 0.8422], ["O", 0.3348, 0.0597, 0.8653], ["O", 0.8561, 0.87, 0.7033], ["Ta", 0.6332, 0.1581, 0.8306], ["Ta", 0.8462, 0.5265, 0.8837], ["O", 0.9091, 0.3925, 0.8592], ["Ta", 0.2977, 0.9007, 0.8518], ["O", 0.6491, 0.609, 0.9935], ["O", 0.2437, 0.7253, 0.8347], ["O", 0.727, 0.2593, 0.6924], ["O", 0.8438, 0.6284, 0.8413], ["O", 0.5156, 0.527, 0.48], ["Ta", 0.4374, 0.1204, 0.9209], ["O", 0.2804, 0.087, 0.5119], ["O", 0.3823, 0.0018, 0.6106], ["O", 0.0501, 0.7713, 0.7698], ["O", 0.9772, 0.5956, 0.9059], ["O", 0.6183, 0.7407, 0.5473], ["O", 0.254, 0.7592, 0.719], ["Ta", 0.7045, 0.6222, 0.7359], ["Ta", 0.8971, 0.2268, 0.5171], ["O", 0.6853, 0.7813, 0.8219], ["O", 0.5827, 0.0034, 0.4727], ["O", 0.1274, 0.9994, 0.6447], ["O", 0.8144, 0.3567, 0.5507], ["O", 0.8839, 0.8645, 0.9831], ["O", 0.1922, 0.2489, 0.4664], ["O", 0.3346, 0.3333, 0.9891], ["O", 0.8323, 0.7164, 0.7672], ["O", 0.6518, 0.576, 0.8828], ["O", 0.442, 0.8296, 0.8587], ["O", 0.6107, 0.3374, 0.6143], ["Ta", 0.9011, 0.1002, 0.7745], ["O", 0.6474, 0.9267, 0.6116], ["O", 0.7395, 0.1412, 0.876], ["Ta", 0.6189, 0.8796, 0.5106], ["O", 0.9449, 0.1446, 0.6629], ["O", 0.8503, 0.386, 0.6385], ["O", 0.901, 0.3568, 0.9824], ["O", 0.4587, 0.5993, 0.8437], ["O", 0.4943, 0.7538, 0.625], ["Ta", 0.3994, 0.5122, 0.522], ["O", 0.2848, 0.5795, 0.4871], ["Ta", 0.9496, 0.7319, 0.7211], ["O", 0.5185, 0.4314, 0.9514], ["O", 0.6037, 0.0007, 0.843], ["O", 0.5324, 0.9933, 0.9178], ["O", 0.0632, 0.5956, 0.7201], ["O", 0.4716, 0.1845, 0.8032], ["O", 0.9798, 0.1715, 0.817], ["O", 0.8972, 0.2396, 0.7404], ["O", 0.8358, 0.6183, 0.6995], ["Ta", 0.2071, 0.2418, 0.5232], ["O", 0.452, 0.889, 0.5288], ["O", 0.619, 0.4952, 0.7115], ["O", 0.4396, 0.8875, 0.6909], ["O", 0.7695, 0.5005, 0.9407], ["O", 0.6013, 0.7361, 0.72], ["O", 0.382, 0.3722, 0.4431], ["Ta", 0.5478, 0.4652, 0.817], ["O", 0.3811, 0.403, 0.8379], ["Ta", 0.9777, 0.9638, 0.6789], ["Ta", 0.597, 0.5707, 0.943], ["O", 0.6551, 0.5599, 0.7889], ["O", 0.6963, 0.5764, 0.6042], ["O", 0.1627, 0.424, 0.9541], ["O", 0.5211, 0.1932, 0.963], ["O", 0.9694, 0.1101, 0.4804], ["O", 0.0814, 0.2568, 0.894], ["O", 0.4768, 0.3075, 0.6794], ["O", 0.2055, 0.2353, 0.8223], ["O", 0.8947, 0.9459, 0.6248], ["O", 0.0498, 0.2947, 0.528], ["Ta", 0.182, 0.2653, 0.9374], ["O", 0.7629, 0.2348, 0.4809], ["O", 0.6506, 0.8057, 0.9035], ["O", 0.9046, 0.3925, 0.4514], ["O", 0.7209, 0.1467, 0.6179], ["O", 0.2023, 0.9152, 0.5598], ["O", 0.3673, 0.8892, 0.9789], ["Ta", 0.0535, 0.3158, 0.837], ["O", 0.0466, 0.3678, 0.697], ["O", 0.0874, 0.1873, 0.9776], ["O", 0.0535, 0.3889, 0.7828], ["O", 0.5093, 0.2052, 0.8774], ["O", 0.2453, 0.9112, 0.797], ["O", 0.5341, 0.4871, 0.5588], ["Ta", 0.4233, 0.7399, 0.7173], ["Ta", 0.8661, 0.8003, 0.8239], ["Ta", 0.5473, 0.6453, 0.5834], ["O", 0.4074, 0.734, 0.7723], ["Ta", 0.502, 0.9224, 0.6393], ["Ta", 0.3589, 0.2307, 0.8413], ["O", 0.1932, 0.1727, 0.5796]]}, "structure_after_r2scan": {"lattice_angstrom": [[11.361, 0.0, 0.0], [0.0, 11.361, 0.0], [0.0, 0.0, 32.899]], "sites_fractional": [["Ge", 0.9836, 0.9904, 0.4347], ["Ge", 0.2744, 0.272, 0.422], ["Ge", 0.9984, 0.4886, 0.425], ["Ge", 0.2273, 0.6206, 0.4592], ["Ge", 0.4917, 0.9815, 0.4278], ["Ge", 0.7984, 0.2767, 0.4322], ["Ge", 0.4885, 0.4735, 0.4276], ["Ge", 0.7718, 0.7845, 0.4254], ["Ge", 0.1286, 0.3756, 0.3823], ["Ge", 0.3796, 0.1211, 0.3862], ["Ge", 0.145, 0.8584, 0.3979], ["Ge", 0.3602, 0.6201, 0.3952], ["Ge", 0.6408, 0.3736, 0.39], ["Ge", 0.8828, 0.1253, 0.3878], ["Ge", 0.6253, 0.8764, 0.3827], ["Ge", 0.8794, 0.6302, 0.3879], ["Ge", 0.001, 0.2477, 0.3432], ["Ge", 0.2425, 0.9932, 0.3469], ["Ge", 0.0083, 0.7614, 0.347], ["Ge", 0.2526, 0.5042, 0.3437], ["Ge", 0.5071, 0.2511, 0.346], ["Ge", 0.7523, 0.0069, 0.3437], ["Ge", 0.492, 0.7449, 0.3466], ["Ge", 0.7532, 0.5046, 0.3454], ["Ge", 0.125, 0.125, 0.3022], ["Ge", 0.375, 0.375, 0.3022], ["Ge", 0.125, 0.625, 0.3022], ["Ge", 0.375, 0.875, 0.3022], ["Ge", 0.625, 0.125, 0.3022], ["Ge", 0.875, 0.375, 0.3022], ["Ge", 0.625, 0.625, 0.3022], ["Ge", 0.875, 0.875, 0.3022], ["Ge", 0.0, 0.0, 0.259], ["Ge", 0.25, 0.25, 0.259], ["Ge", 0.0, 0.5, 0.259], ["Ge", 0.25, 0.75, 0.259], ["Ge", 0.5, 0.0, 0.259], ["Ge", 0.75, 0.25, 0.259], ["Ge", 0.5, 0.5, 0.259], ["Ge", 0.75, 0.75, 0.259], ["Ge", 0.125, 0.375, 0.2158], ["Ge", 0.375, 0.125, 0.2158], ["Ge", 0.125, 0.875, 0.2158], ["Ge", 0.375, 0.625, 0.2158], ["Ge", 0.625, 0.375, 0.2158], ["Ge", 0.875, 0.125, 0.2158], ["Ge", 0.625, 0.875, 0.2158], ["Ge", 0.875, 0.625, 0.2158], ["Ge", 0.0, 0.25, 0.1727], ["Ge", 0.25, 0.0, 0.1727], ["Ge", 0.0, 0.75, 0.1727], ["Ge", 0.25, 0.5, 0.1727], ["Ge", 0.5, 0.25, 0.1727], ["Ge", 0.75, 0.0, 0.1727], ["Ge", 0.5, 0.75, 0.1727], ["Ge", 0.75, 0.5, 0.1727], ["Ge", 0.125, 0.125, 0.1295], ["Ge", 0.375, 0.375, 0.1295], ["Ge", 0.125, 0.625, 0.1295], ["Ge", 0.375, 0.875, 0.1295], ["Ge", 0.625, 0.125, 0.1295], ["Ge", 0.875, 0.375, 0.1295], ["Ge", 0.625, 0.625, 0.1295], ["Ge", 0.875, 0.875, 0.1295], ["Ge", 0.0019, 0.0005, 0.0868], ["Ge", 0.2584, 0.2398, 0.0885], ["Ge", 0.0014, 0.5021, 0.0886], ["Ge", 0.2454, 0.7515, 0.0854], ["Ge", 0.5051, 0.995, 0.086], ["Ge", 0.7462, 0.2463, 0.0858], ["Ge", 0.5008, 0.5014, 0.0843], ["Ge", 0.7535, 0.7426, 0.0833], ["Ge", 0.1211, 0.3655, 0.0522], ["Ge", 0.4096, 0.1481, 0.0457], ["Ge", 0.1361, 0.8927, 0.0415], ["Ge", 0.3603, 0.619, 0.0407], ["Ge", 0.6405, 0.385, 0.0413], ["Ge", 0.8684, 0.1155, 0.0445], ["Ge", 0.6226, 0.8639, 0.0396], ["Ge", 0.8938, 0.6224, 0.0402], ["Ge", 0.9819, 0.2625, 0.01], ["Ge", 0.291, 0.0115, 0.0055], ["Ge", 0.0042, 0.7725, 0.0013], ["Ge", 0.2451, 0.4544, 0.0013], ["Ge", 0.4999, 0.3201, 0.9905], ["Ge", 0.7795, 0.964, 0.0006], ["Ge", 0.4584, 0.7694, 0.0], ["Ge", 0.7914, 0.4828, 0.9957], ["O", 0.005, 0.7486, 0.8567], ["O", 0.8683, 0.8883, 0.4477], ["O", 0.5119, 0.0554, 0.6501], ["O", 0.4642, 0.6803, 0.9549], ["Ta", 0.704, 0.9776, 0.8975], ["Ta", 0.1129, 0.7042, 0.8994], ["Ta", 0.5661, 0.707, 0.8555], ["O", 0.0522, 0.7914, 0.6856], ["O", 0.4279, 0.5732, 0.7028], ["O", 0.3698, 0.8975, 0.4477], ["Ta", 0.1222, 0.4207, 0.7306], ["O", 0.3482, 0.3158, 0.5346], ["Ta", 0.7285, 0.3846, 0.5926], ["Ta", 0.7721, 0.9972, 0.5895], ["Ta", 0.2015, 0.9755, 0.5958], ["O", 0.4798, 0.4009, 0.7751], ["O", 0.2822, 0.3904, 0.7215], ["Ta", 0.225, 0.7473, 0.775], ["O", 0.6493, 0.3091, 0.8351], ["O", 0.2397, 0.5724, 0.7841], ["Ta", 0.8875, 0.2476, 0.6831], ["O", 0.9831, 0.0041, 0.7295], ["O", 0.218, 0.7553, 0.4861], ["Ta", 0.4562, 0.4163, 0.7204], ["Ta", 0.5945, 0.1958, 0.6555], ["O", 0.6753, 0.7598, 0.4687], ["O", 0.2841, 0.0926, 0.9554], ["O", 0.8108, 0.8675, 0.8768], ["O", 0.1595, 0.4341, 0.8458], ["O", 0.7362, 0.1024, 0.786], ["O", 0.8923, 0.0856, 0.5598], ["O", 0.8868, 0.9183, 0.7998], ["O", 0.7523, 0.0148, 0.951], ["Ta", 0.3055, 0.8889, 0.5011], ["O", 0.0737, 0.7309, 0.9539], ["O", 0.0814, 0.5665, 0.4621], ["O", 0.7417, 0.9345, 0.5341], ["O", 0.1905, 0.8592, 0.8969], ["O", 0.2434, 0.5979, 0.896], ["O", 0.3283, 0.2443, 0.9047], ["O", 0.418, 0.5817, 0.5638], ["Ta", 0.282, 0.5432, 0.8408], ["O", 0.3377, 0.0439, 0.8691], ["O", 0.8496, 0.8292, 0.7054], ["Ta", 0.6311, 0.1314, 0.8294], ["Ta", 0.8709, 0.4961, 0.8889], ["O", 0.9197, 0.368, 0.8559], ["Ta", 0.2949, 0.8879, 0.8542], ["O", 0.667, 0.6107, 0.9896], ["O", 0.2339, 0.7162, 0.8371], ["O", 0.7188, 0.195, 0.6909], ["O", 0.8258, 0.6109, 0.8549], ["O", 0.53, 0.5044, 0.4792], ["Ta", 0.4408, 0.1008, 0.9243], ["O", 0.285, 0.0579, 0.5054], ["O", 0.3453, 0.9124, 0.6145], ["O", 0.0627, 0.7584, 0.7679], ["O", 0.0077, 0.5601, 0.905], ["O", 0.63, 0.7174, 0.546], ["O", 0.2725, 0.7524, 0.7196], ["Ta", 0.7152, 0.5834, 0.7423], ["Ta", 0.9126, 0.1935, 0.5181], ["O", 0.6796, 0.7618, 0.8213], ["O", 0.5753, 0.9873, 0.4742], ["O", 0.0867, 0.9549, 0.6337], ["O", 0.8229, 0.3185, 0.5521], ["O", 0.884, 0.8575, 0.9844], ["O", 0.2012, 0.243, 0.4681], ["O", 0.3414, 0.3315, 0.9893], ["O", 0.8487, 0.684, 0.7746], ["O", 0.5996, 0.5323, 0.8775], ["O", 0.4383, 0.8124, 0.8633], ["O", 0.5894, 0.3191, 0.6166], ["Ta", 0.9007, 0.0762, 0.7742], ["O", 0.6198, 0.9174, 0.5984], ["O", 0.7478, 0.1208, 0.8751], ["Ta", 0.6186, 0.859, 0.509], ["O", 0.9383, 0.1117, 0.6619], ["O", 0.824, 0.3457, 0.6384], ["O", 0.8952, 0.363, 0.9814], ["O", 0.4486, 0.5935, 0.8312], ["O", 0.5211, 0.7182, 0.6255], ["Ta", 0.4284, 0.4646, 0.523], ["O", 0.2986, 0.5312, 0.4965], ["Ta", 0.9562, 0.7041, 0.7245], ["O", 0.5267, 0.4336, 0.9524], ["O", 0.6053, 0.9768, 0.8464], ["O", 0.5402, 0.9729, 0.9221], ["O", 0.0731, 0.571, 0.7201], ["O", 0.4734, 0.1621, 0.8052], ["O", 0.9883, 0.1507, 0.8141], ["O", 0.8913, 0.2147, 0.7398], ["O", 0.8468, 0.5812, 0.7067], ["Ta", 0.2248, 0.208, 0.523], ["O", 0.4474, 0.8521, 0.5259], ["O", 0.6271, 0.4634, 0.7171], ["O", 0.484, 0.8638, 0.6913], ["O", 0.7706, 0.4998, 0.937], ["O", 0.6154, 0.7027, 0.7302], ["O", 0.3918, 0.3568, 0.4426], ["Ta", 0.5607, 0.4413, 0.827], ["O", 0.3914, 0.3869, 0.845], ["Ta", 0.9594, 0.9291, 0.677], ["Ta", 0.5934, 0.5828, 0.941], ["O", 0.6707, 0.5242, 0.7954], ["O", 0.7215, 0.5487, 0.6047], ["O", 0.1694, 0.4139, 0.9536], ["O", 0.5237, 0.1871, 0.9628], ["O", 0.9841, 0.0836, 0.4803], ["O", 0.0936, 0.2443, 0.8927], ["O", 0.4824, 0.281, 0.6886], ["O", 0.2164, 0.2147, 0.8225], ["O", 0.8533, 0.915, 0.6288], ["O", 0.065, 0.2567, 0.5315], ["Ta", 0.1873, 0.2548, 0.9386], ["O", 0.7813, 0.2131, 0.4812], ["O", 0.6348, 0.7306, 0.9059], ["O", 0.9079, 0.3811, 0.4502], ["O", 0.7064, 0.13, 0.6112], ["O", 0.186, 0.8913, 0.549], ["O", 0.3722, 0.8915, 0.9835], ["Ta", 0.063, 0.2948, 0.8353], ["O", 0.0335, 0.339, 0.6919], ["O", 0.0812, 0.1863, 0.9764], ["O", 0.0629, 0.3628, 0.7794], ["O", 0.5164, 0.1773, 0.8794], ["O", 0.2408, 0.9053, 0.8004], ["O", 0.5874, 0.451, 0.5547], ["Ta", 0.4425, 0.7308, 0.7229], ["Ta", 0.8582, 0.778, 0.8285], ["Ta", 0.5766, 0.6154, 0.5834], ["O", 0.4169, 0.756, 0.7769], ["Ta", 0.4965, 0.8884, 0.6348], ["Ta", 0.3648, 0.2152, 0.845], ["O", 0.2169, 0.13, 0.5789]]}, "definitions": "The barrier for holes is the channel's valence edge less the insulator's, and that for electrons is the insulator's conduction edge less the channel's. By our own rule, the glass's valence edge passes over one filled level for every 20 anions, which in oxides usually puts it 0.2 to 0.7 eV under the highest, and with nitrogen can put it further. Its conduction edge passes over up to as many empty levels that are spread over fewer than ten atoms.", "run_times": ["r²SCAN and HSE06 on the channel's crystal in our DFT code (8 atoms): 44 s on 16 vCPUs (Intel Xeon).", "melt, quench and vibrations of the glass with PET-MAD, 6 runs (98 atoms): 900 to 1,981 s each on 4 vCPUs (AMD EPYC, Intel Xeon).", "r²SCAN relaxation of the glass in our DFT code, 6 runs (98 atoms): 135 to 507 s each on 16 vCPUs (AMD EPYC, Intel Xeon).", "levels of the glass in our DFT code, once with HSE06 and twice with dielectric-dependent PBE0, 6 runs (98 atoms): 205 to 414 s each on 16 vCPUs (AMD EPYC).", "melt and quench of the insulator on the channel with PET-MAD, 10 runs (223 atoms): 546 to 2,212 s each on 16 vCPUs (AMD EPYC, Intel Xeon).", "r²SCAN relaxation of the stack in our DFT code, 10 runs (223 atoms): 285 to 540 s each on 16 vCPUs (AMD EPYC, Intel Xeon)."]}